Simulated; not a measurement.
{"formula": "Co7Pd", "space_group": "Fm-3m", "property": "plasma frequency and Fermi velocity", "method": {"name": "r²SCAN", "program": "The DFT code and BoltzTraP2 26.3.1", "known_error": "In our tests on 28 metals, its plasma frequencies missed the measured ones by 13% in the median and were mostly too high, most of all in the magnets Fe and FeSn, at 1.7 and 2.6 times the measured."}, "notes": ["BoltzTraP2 interpolated the bands from 195 irreducible k-points. The sums over the Fermi surface are at 300 K, without spin–orbit coupling. The plasma frequency is Drude's, unscreened. All electrons are taken to have one mean free path λ, which isn't calculated. Correlations that make electrons heavier are left out.", "These are the figures of the magnetic order that is given, and can change much with that order.", "The remaining notes are on the crystal's structure and ground state.", "r²SCAN puts the magnetic metals Cr, Fe and Co too low in energy beside many of their compounds, so one that has been made can seem unstable, most of all where that element is among its competing phases.", "r²SCAN can give a metal moments that are too large, or that the real one lacks, and can choose the wrong order."], "structure": {"cell": {"a": 7.157}, "sites": [["Pd", "4a", 0, 0, 0], ["Co", "4b", 0.5, 0.5, 0.5], ["Co", "24d", 0, 0.25, 0.25]], "relaxed_in": "r²SCAN", "starting_structure": "a guess, made by putting other elements into a known structure and scaling its cell"}, "values": {"plasma_frequency_eV": 6.56, "rms_fermi_velocity_1e5_m_per_s": 4.91, "resistivity_times_mean_free_path_1e-16_ohm_m2": 8.28, "spin_polarisation_of_current_percent": 63}, "ground_state": {"method": "r²SCAN", "program": "dft", "energy_above_hull_meV_per_atom": 62, "magnetic_order": "ferromagnetic"}, "notes_on_the_results": {"notes": ["The mean plasma frequency is 5.93 eV for the majority spin and 2.80 eV for the minority spin, which add in squares. In these sums the two spins have 0.14 and 0.65 states per eV and atom, with root-mean-square velocities of 10.7 and 2.31 × 10⁵ m/s. With one relaxation time, the current's spin polarisation is 63%, in favour of the majority spin."]}, "run_times": {"this_property": ["r²SCAN single point with band energies, 2 runs (8 atoms, 1,024 k-points, spin-polarised): 22 s (bands at 35 k-points) and 33 s (bands at 84 k-points) on 4 vCPUs (AMD EPYC).", "r²SCAN single point with band energies, 3 runs (8 atoms, 1,024 k-points, spin-polarised): from 18 s (bands at 195 k-points) to 27 s (bands at 320 k-points) on 16 vCPUs (AMD EPYC), summing to 67 s.", "BoltzTraP2, band interpolation and Boltzmann transport, 3 runs (8 atoms, 17 bands): from 37 s (35 irreducible k-points) to 39 s (195 irreducible k-points) on 4 vCPUs (Intel Xeon), summing to 1.9 min.", "Together these used 29 vCPU-minutes."]}}